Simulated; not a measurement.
{"formula": "NaNiZr2F11", "space_group": "C2/m", "property": "magnetic ordering temperature, exchange couplings and magnons", "method": {"name": "r²SCAN+U (U = 2.4 eV on Ni) fit to collinear orders' energies, with a classical Monte Carlo", "program": "The DFT code and UppASD 6.0.2", "known_error": "On oxides and fluorides with a U it was mostly too low, and came within a quarter of the measured ordering temperature for 7 of 9 in our first test but only 1 of 11 in a second, where it gave 0.1 to 2 times the measured one, and it was far too high for a ferromagnetic iodide."}, "notes": ["These values belong to the calculated collinear order, which may well not be the real one, and another order would have others.", "The couplings are from the energies of collinear orders, with the relaxed crystal held. 10 runs were made, in cells of up to 30 atoms. The k-meshes have 24 to 30 points.", "They are fitted to E = −Σ J e·e over pairs of unit vectors, so a positive J favours parallel spins. There are 5 couplings, out to 9.0 Å, which take in those of longer bonds. They have as many terms as there are energies, so nothing tests the fit.", "The model leaves out anisotropy, which can hold a collinear order against a small gain.", "The Curie–Weiss temperature is much rougher than an ordering temperature, and can have the wrong sign where couplings compete.", "A coupling's neighbours are the number of such pairs that an atom of its first site has, on average.", "With the same couplings, quantum spins S would have mean-field and Curie–Weiss temperatures (S + 1)/S times as large as these classical ones.", "With a U the couplings and magnons may still be too strong. Classical spins order too low, which can hide that in the temperature.", "The remaining notes are on the crystal's structure and ground state.", "In our tests on five chlorides and bromides, the gap in r²SCAN with a U was up to 1.5 eV too narrow. We have tested no fluoride, whose gap may be several eV too narrow.", "r²SCAN+U can choose the wrong magnetic order, or give one to a crystal that really has none."], "caution": "Some of these results are doubtful; see the notes after them.", "structure": {"cell": {"a": 9.087, "b": 6.686, "c": 7.756, "beta": 116.34}, "sites": [["Na", "2a", 0, 0, 0], ["Ni", "2c", 0, 0, 0.5], ["Zr", "4i", 0.4926, 0, 0.7631], ["F", "2d", 0, 0.5, 0.5], ["F", "4g", 0, 0.3271, 0], ["F", "4i", 0.2443, 0, 0.6497], ["F", "4i", 0.2677, 0, 0.1076], ["F", "8j", 0.0174, 0.203, 0.3145]], "relaxed_in": "r²SCAN+U (U = 2.4 eV on Ni)", "starting_structure": "a measured one from the Crystallography Open Database"}, "values": {"neel_temperature_K": null, "mean_field_temperature_K": 2.1, "curie_weiss_temperature_K": -2.2, "model_keeps_the_order": false, "magnon_bandwidth_meV": null, "mean_spins_with_what_they_induce_μB": {"Ni": 2.0}, "chief_couplings": [{"pair": "Ni–Ni", "distance_Å": 5.64, "neighbours": 4, "spins": "half opposed", "J_meV": 0.0}, {"pair": "Ni–Ni", "distance_Å": 6.69, "neighbours": 2, "spins": "opposed", "J_meV": -0.27}, {"pair": "Ni–Ni", "distance_Å": 7.76, "neighbours": 2, "spins": "parallel", "J_meV": 0.0}, {"pair": "Ni–Ni", "distance_Å": 7.79, "neighbours": 4, "spins": "half opposed", "J_meV": 0.0}, {"pair": "Ni–Ni", "distance_Å": 8.95, "neighbours": 2, "spins": "opposed", "J_meV": 0.0}]}, "ground_state": {"method": "r²SCAN+U", "program": "dft", "energy_above_hull_meV_per_atom": 8, "magnetic_order": "antiferromagnetic"}, "notes_on_the_results": {"notes": ["All of one atom's couplings add up to: Ni +0.55 meV. In such a sum each counts as positive where it favours this order. In the model, parallel spins lie 0.55 meV per spin above this order, with the structure held.", "Cooled in UppASD, the model ends in a spiral or canted state, under 0.01 meV per spin below this order. That gain is 0.1% of the cooled state's energy. In that state the Ni–Ni pairs at 5.64 Å that are opposed in this order have a mean cosine of 0.00, and the Ni–Ni pairs at 5.64 Å that are parallel in this order have a mean cosine of 0.00.", "In a classical Monte Carlo (UppASD) the cooled state orders at 0.13 K, against 2.1 K in mean field. Since that state isn't the collinear order that was calculated, only the mean-field figure, which is nearly the same for both, is given as a value. Its couplings of over a twentieth of the strongest join the spins only into chains. The Monte Carlo's figure then rests on what little holds the order together, and on the shape of the sample that was simulated, so it isn't given as a value. Whether and where the real crystal orders would also depend on quantum fluctuations and on the anisotropy, which is left out."]}, "run_times": {"this_property": ["r²SCAN+U single point, 10 runs (30 atoms, spin-polarised): from 11 s to 20 s (both of those: 24 k-points) on 16 vCPUs (AMD EPYC), summing to 2.3 min.", "UppASD, classical Heisenberg Monte Carlo temperature scan with the model's ground state and spin waves (2 spins and 14 couplings per cell, supercells of some thousands of spins): 43 s on 16 vCPUs (AMD EPYC).", "Together these used 49 vCPU-minutes."]}}